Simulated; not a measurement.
{"formula": "Bi2Mo3O12", "space_group": "P2_1/c", "property": "the electronic and static permittivities, Born charges and optical vibrations at Γ", "method": {"name": "the dielectric response, starting from the crystal as relaxed in r²SCAN", "program": "our DFT code", "run_in": "r²SCAN", "as_run": ["Our DFT code calculated the response to a field and the vibrations at Γ by perturbation theory in r²SCAN, for the relaxed crystal."], "by_quantity": ["birefringence: r²SCAN, of the electrons alone, at long wavelengths; in size", "refractive index: r²SCAN, of the electrons alone, at long wavelengths"], "in_general": "Perturbation theory gives the electronic permittivity and, except in most magnets, the Born charges. Where it can't take the ground state's functional, another stands in. Harmonic vibrations give the ions' part. Against measurements, r²SCAN's electronic permittivity was typically 5% off (HSE06's 2%), at worst 31% high or 66% low, and the top frequency 3%. Across 120 crystals, r²SCAN's static permittivity was typically 4% off below 20, and 21% above. Our DFT code gives the electrons' response and force constants. A repeat uses VASP. Our own scripts take slopes where runs give only forces or Berry phases, impose symmetry and sum rules, find the modes, and apply Gonze and Lee's formulas."}, "notes": ["Our DFT code calculated the response to a field and the vibrations at Γ by perturbation theory in r²SCAN, for the relaxed crystal."], "values": {"electronic_permittivity": 5.06, "static_permittivity": 25.3, "refractive_index": 2.249, "birefringence": 0.151, "lowest_optical_vibration_at_Γ_in_cm⁻¹": 38, "highest_vibration_at_Γ_without_the_longitudinal_shift_in_cm⁻¹": 983, "highest_vibration_at_Γ_with_the_longitudinal_shift_in_cm⁻¹": 983}, "structure": {"cell": {"a": 7.709, "b": 11.463, "c": 11.951, "beta": 114.61}, "sites": [["Bi", "4e", 0.09, 0.1294, 0.4181], ["Bi", "4e", 0.2634, 0.6329, 0.7562], ["Mo", "4e", 0.0435, 0.6139, 0.4191], ["Mo", "4e", 0.2601, 0.1321, 0.8006], ["Mo", "4e", 0.4241, 0.6501, 0.1073], ["O", "4e", 0.0444, 0.2087, 0.8007], ["O", "4e", 0.0606, 0.0542, 0.2394], ["O", "4e", 0.1276, 0.2108, 0.0783], ["O", "4e", 0.1345, 0.5493, 0.5777], ["O", "4e", 0.1564, 0.0584, 0.6603], ["O", "4e", 0.2219, 0.6962, 0.1489], ["O", "4e", 0.2319, 0.7043, 0.4328], ["O", "4e", 0.2962, 0.5606, 0.9791], ["O", "4e", 0.3035, 0.0289, 0.9111], ["O", "4e", 0.3754, 0.2069, 0.4284], ["O", "4e", 0.4568, 0.0503, 0.2799], ["O", "4e", 0.4881, 0.185, 0.7973]], "relaxed_in": "r²SCAN", "starting_structure": "a calculated one from the Materials Project"}, "notes_on_the_results": {"notes": ["Electronic permittivity ε∞, with the ions held: 4.79 along b, and from 4.91 to 5.47 in the plane of a and c, with a mean of 5.06. Well below the gap and above the vibrations, the mean gives a refractive index of 2.249, and the birefringence is 0.151.", "Born charges in e, as means over directions, with their range over an element's sites: Bi +5.22 to +5.47, Mo +5.09 to +5.98, O −2.87 to −1.32.", "Static permittivity, with the ions free and the cell held: 20.7 along b, and from 18.0 to 37.2 in the plane of a and c, with a mean of 25.3. Of the 20.2 that the ions add to the mean, 3.78 comes from the vibration at 93 cm⁻¹ (kinetic energy 35% Bi, 34% Mo and 31% O). The lowest vibration that adds 0.1 or more is at 39 cm⁻¹ (58% Bi, 24% Mo and 18% O), and adds 0.23. The polar vibrations' mean frequency, weighted by what each adds and taken over inverse squares, is 99 cm⁻¹.", "Optical vibrations at Γ, without the longitudinal shift, run from 38 to 983 cm⁻¹, and number 201. The lowest one's kinetic energy is 66% Bi, 20% Mo and 15% O, and the highest one's 87% O and 13% Mo. With the field that a long polar wave brings, the polar vibrations reach 981 cm⁻¹ at most, so the highest frequency is still the 983 of one that isn't polar."]}, "run_times": {"this_calculation": ["Our DFT code, r²SCAN DFPT Γ-point phonons, permittivity and Born charges with their ground state (68 atoms, 20 k-points, further k-points of its own for the field's response): 13 min on 16 vCPUs (AMD EPYC)."]}}